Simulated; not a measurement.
{"material": "amorphous Al₈₀B₂₀ oxynitride with 24% N", "nominal_atomic_percent": {"Al": 34.2, "B": 8.55, "N": 13.74, "O": 43.51}, "how_its_cells_were_made": "The learned potential PET-MAD-S 1.6 cooled 6 melts of about 101 atoms (starting temperature 3500 to 4200 K) at 96 to 120 K/ps, with its pressure corrected to DFT's, to 45% of their starting temperature, and then to 300 K in a few ps. VASP, in r²SCAN+rVV10 without spin, then relaxed each glass's atoms and volume at 0 K. Springs kept the hot anions from pairing. So fast a quench leaves more disorder than a real glass has, and the composition may really crystallise or unmix.", "caution": "Some of these results are doubtful; see the notes after them.", "cell": "Number 4 of 6. One cell's values scatter about the glass's.", "atoms_in_the_cell": {"Al": 35, "B": 9, "N": 14, "O": 45}, "structure": {"method": "A learned potential's quench, last relaxed in r²SCAN+rVV10 by our DFT code.", "cubic_cell_side_angstrom": 10.475, "positions_angstrom": {"Al": [[3.38, 5.46, 0.68], [1.16, 7.81, 8.9], [0.89, 5.91, 6.47], [0.01, 9.39, 2.08], [0.47, 5.04, 9.89], [1.43, 1.67, 3.23], [1.91, 0.5, 6.1], [8.06, 6.31, 6.34], [7.88, 5.57, 0.59], [7.72, 0.45, 5.63], [5.6, 2.26, 5.54], [1.19, 4.49, 2.44], [9.77, 7.7, 0.53], [3.93, 1.57, 8.19], [7.3, 4.67, 3.71], [10.29, 10.35, 9.69], [4.08, 2.84, 2.77], [9.78, 10.17, 4.43], [10.15, 8.69, 6.71], [9.33, 2.9, 10.35], [4.22, 8.04, 2.3], [7.84, 1.64, 8.48], [4.3, 7.31, 9.44], [2.94, 9.89, 10.16], [1.65, 2.05, 9.25], [3.0, 7.91, 6.3], [7.92, 0.28, 0.63], [3.04, 4.53, 8.19], [9.2, 2.51, 2.9], [4.78, 9.7, 5.04], [6.62, 2.95, 1.17], [8.42, 3.27, 5.81], [7.7, 8.38, 2.37], [6.82, 0.84, 3.22], [2.86, 3.64, 5.11]], "B": [[2.06, 6.59, 3.86], [3.56, 10.44, 2.42], [5.67, 0.15, 9.41], [4.32, 3.17, 10.33], [0.67, 2.94, 5.61], [5.54, 7.52, 6.78], [6.12, 7.31, 4.36], [7.86, 4.57, 8.38], [6.74, 6.81, 8.76]], "N": [[8.3, 7.1, 1.33], [9.39, 9.67, 0.61], [3.3, 2.94, 9.31], [7.36, 5.62, 9.27], [8.24, 2.07, 1.23], [4.35, 0.12, 9.27], [6.97, 0.37, 9.5], [8.23, 4.65, 7.02], [1.72, 2.03, 5.06], [6.77, 7.15, 7.32], [6.05, 0.49, 4.9], [0.41, 2.84, 2.36], [5.33, 7.93, 5.38], [8.54, 1.1, 4.03]], "O": [[8.87, 3.95, 3.97], [4.03, 3.81, 1.11], [2.73, 8.29, 9.49], [0.48, 3.23, 9.63], [0.69, 0.07, 3.19], [1.47, 7.68, 7.2], [8.02, 3.3, 9.07], [4.1, 9.69, 3.41], [1.06, 4.28, 5.59], [5.14, 1.92, 7.13], [3.53, 9.62, 1.32], [6.92, 4.58, 1.92], [1.36, 5.23, 8.16], [8.71, 9.53, 5.96], [0.87, 8.18, 1.24], [4.2, 6.99, 0.88], [2.19, 6.65, 5.27], [0.97, 5.98, 3.36], [5.61, 2.82, 10.21], [1.67, 5.13, 0.79], [10.46, 6.77, 9.65], [9.77, 6.93, 6.3], [9.21, 8.88, 3.3], [3.1, 7.15, 3.22], [3.52, 4.33, 6.57], [3.09, 1.26, 2.47], [3.25, 9.71, 5.98], [9.42, 4.64, 0.39], [4.28, 2.71, 4.52], [4.3, 7.52, 7.49], [9.45, 1.3, 9.22], [6.0, 7.75, 3.04], [10.47, 9.15, 8.44], [6.72, 3.49, 4.95], [2.76, 4.02, 3.27], [3.76, 5.6, 9.39], [5.99, 7.64, 9.56], [0.6, 9.86, 5.71], [7.71, 1.76, 6.76], [6.96, 10.01, 1.99], [7.11, 6.3, 4.6], [5.73, 2.07, 2.43], [1.49, 0.47, 10.11], [2.19, 1.24, 7.7], [10.0, 2.5, 6.1]]}}, "density": {"method": "The volume that VASP's r²SCAN+rVV10 gave after the learned potential's quench.", "known_error": "It was 4% from the measured density (root mean square) in 45 oxide glasses and dense films.", "g_per_cm3": 2.83}, "thermal_conductivity": {"method": "Calculated by the harmonic theory of Allen and Feldman, in r²SCAN+rVV10 without spin, by our plane-wave PAW DFT code. That relaxed the cell's atoms again at its volume, to 0.003 eV/Å, and found its force constants by perturbation theory, at 500 eV and Γ. They were interpolated to 4×4×4 wavevectors, with the long-ranged forces of the Born charges. A mode's diffusivity sums its couplings to the others by the heat flux, and we gave that sum's delta function a Gaussian's standard deviation of 1.6 meV, which is four spacings of the lower half of the modes. The modes have Bose–Einstein statistics, and the structure is frozen at every temperature. Anharmonicity, the long free paths of sound waves, any electrons' heat and a film's interfaces are left out.", "known_error": "It usually reads low, and it failed its check on films. For about 55 bulk oxide glasses at room temperature, it gave a median 0.8 of the measured value, and 0.65 to 1.1 for eight in ten. About a quarter of those were measured as diffusivities, which we multiplied by our own heat capacities. For 19 oxide and nitride films the median was 0.8 too, but that range was 0.5 to 1.6, and it predicted the changes between one laboratory's films no better than assuming none. In–Zn and In–Ga–Zn oxides read 0.45 to 0.75, and no oxide of Hf or Zr could be checked. Other temperatures are nearly unchecked, and the cold values can be much lower still, as Si₃N₄'s was at 100 K.", "at_300_k_w_per_m_k": 1.28, "along_x_y_and_z_at_300_k_w_per_m_k": [1.23, 1.27, 1.33], "by_temperature_w_per_m_k": {"100 K": 0.499, "150 K": 0.786, "200 K": 1.0, "250 K": 1.16, "300 K": 1.28, "400 K": 1.42, "500 K": 1.51, "600 K": 1.56}}, "dielectric_response": {"method": "Perturbation theory in r²SCAN+rVV10 by our DFT code, on a shifted 2×2×2 mesh, with the ions' part from the harmonic modes at Γ. One soft mode can dominate that part in a cell.", "known_error": "These weren't themselves checked against measurements. In 356 oxide cells both constants were a median 2% above those of a method in VASP, whose static constant erred by about 25% against measured oxides. That one was 1.6 to 1.8 times too high for five of nine films with much La or Zr, and only 0.4 to 0.6 of the four highest measured constants, those of Nb₂O₅, SrTa₂O₆, LaLuO₃ and a bismuth borate.", "electronic_dielectric_constant": 2.97, "static_dielectric_constant": 7.44, "mean_born_charges_e": {"Al": 2.7, "B": 1.99, "N": -2.11, "O": -1.85}}, "notes_on_the_results": {"caution": ["In this cell, as last relaxed in r²SCAN+rVV10 by our DFT code, boron has only two neighbours within 2 Å at 1 of 9 sites. The learned potential's fast quench often leaves such atoms, which a real glass needn't have. In r²SCAN+rVV10, cells with them typically have a harmonic mode at 1,800 to 2,100 cm⁻¹, which cells without them lack."]}, "run_times": ["r²SCAN+rVV10 relaxation, perturbation theory with a field and Allen–Feldman sums in our DFT code (103 atoms): 302 s on 16 vCPUs (AMD EPYC)."]}